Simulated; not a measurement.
{"formula": "RhV3O9", "space_group": "C2/c", "property": "refractive index and optical absorption", "method": {"name": "r²SCAN by independent particles, moved to HSE06's gap, without excitons, local fields, phonons or spin–orbit coupling", "program": "dft"}, "notes": ["The onsets share the error of HSE06's gap. In our tests on 13 compounds of Ru, Rh or Os without moments, to which it gave under 2.3 eV, HSE06's gap was always wider than the measured one, by 0.35 eV on average."], "caution": "Some of these results are doubtful; see the notes after them.", "structure": {"cell": {"a": 13.935, "b": 6.967, "c": 9.969, "beta": 125.88}, "sites": [["Rh", "4c", 0.25, 0.25, 0], ["V", "4e", 0, 0.4777, 0.25], ["V", "8f", 0.1231, 0.101, 0.1824], ["O", "4a", 0, 0, 0], ["O", "8f", 0.075, 0.3292, 0.1974], ["O", "8f", 0.1002, 0.3889, 0.9119], ["O", "8f", 0.1611, 0.0361, 0.8431], ["O", "8f", 0.2353, 0.1239, 0.1666]], "relaxed_in": "r²SCAN", "starting_structure": "a calculated one from the Alexandria database"}, "values": {"refractive_index_at_long_wavelengths": 2.3, "electronic_permittivity": 5.3, "refractive_index_at_589_nm": 2.53, "refractive_index_at_589_nm_by_polarisation": {"at 14° from a": 2.5, "along b": 2.52, "at 50° from c": 2.57}, "birefringence_at_long_wavelengths": 0.046, "birefringence_at_589_nm": 0.079, "abbe_number": null, "onset_of_direct_absorption_at_1_per_μm_eV": 2.42, "onset_above_band_gap_eV": 0.22, "onset_of_direct_absorption_at_10_per_μm_eV": 2.88, "direct_absorption_at_589_nm_per_μm": 0, "efficiency_of_an_ideal_solar_cell_0.5_μm_thick_by_direct_absorption_percent": 13.4}, "ground_state": {"method": "r²SCAN", "program": "dft", "energy_above_hull_meV_per_atom": 3, "magnetic_order": "none"}, "notes_on_the_results": {"notes": ["The shift to HSE06's gap, of 1.21 eV, is probably set by d or f levels. It would then be false for the other transitions, and this spectrum far from the real one.", "Every transition is moved up by 1.21 eV, which makes the least direct gap 2.24 eV, as in HSE06. The band gap in HSE06 is 2.20 eV, and without phonons nothing is absorbed between the two.", "The transition across r²SCAN's least direct gap, at Γ, is forbidden or nearly so: its Kane energy 2|p|²/m is under 0.01 eV. The first transition at that point whose mean Kane energy is 1 eV or more lies 2.65 eV higher.", "Some polarisation reaches 1 per μm at 2.37 eV, and at 2.48 eV all of them do, a spread of 0.11 eV. The first polarisation lies at 52° from c and the last at 16° from a, 90° apart.", "Up to 9 eV, the mean ε₂, smoothed, has peaks of 5.3 at 3.6 eV and 5.5 at 5.5 eV.", "The mean index rises by 0.3161 from 656 to 486 nm, for an Abbe number of 4.8, which doesn't count, since the crystal absorbs at or near those wavelengths.", "Sunlight (AM1.5G) offers 10.7 mA/cm² above the band gap of 2.20 eV, of which a film 500 nm thick on a mirror, with no reflection at its front, absorbs 7.7. With only the radiative loss of a perfect absorber with that gap, a film's efficiency would be 13.4%. That is as uncertain as the absorption near the edge.", "The shift exceeds the gap that it corrects, so the strength of the absorption near the edge is uncertain.", "The remaining notes are on the crystal's structure and ground state.", "In our tests on compounds of Rh, Ir, Pd, Pt or Au with oxygen or a halogen, so narrow a gap in r²SCAN was typically 45 to 65% narrower than HSE06's, which may itself be too wide."], "on_the_method": {"known_error": "In our test on pyrite, in which so large a shift was set by d levels, this method put the edge of absorption over 1 eV too high."}}, "run_times": {"this_property": ["HSE06 single point with band energies (26 atoms, 45 k-points, bands at 6 k-points): 83 s on 16 vCPUs (AMD EPYC).", "r²SCAN single point with independent-particle optics, 2 runs (26 atoms, 96 k-points): 29 s (1 k-point for the optics, 74 empty bands) and 6.1 min (122 empty bands) on 16 vCPUs (AMD EPYC).", "Together these used 2.1 vCPU-hours."]}}